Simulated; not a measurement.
{"material": "amorphous SiO₂/largely crystalline HfO₂ with an oxide layer of 75% Mg and 25% W", "family": "dipole layers between amorphous silica and largely crystalline hafnia", "design": {"dopant": "Mg", "codopant": "W", "share": 25}, "added_cations_1e14_per_cm2": {"Mg": 5.44, "W": 1.81}, "method": "Learned potentials made this structure. NEP89 quenched the two films, and PET-MAD relaxed them, and then, with every mass set to 25 u, melted the middle of the stack at 5000 K, held it at 3200 K for 4.5 ps, cooled it to 1400 K in 9 ps and then to 100 K, and relaxed it. r²SCAN at 500 eV (PAW, Γ point, dipole correction) then relaxed it for up to 12 steps, towards 0.12 eV/Å. Atoms tagged 0 stayed where the potentials put them, and those tagged 2 moved as one body. The undoped stacks' and crystalline oxides' values were calculated beforehand in the DFT code, with the same PAW files. A threshold shift is the vacuum step of a blank, which is the same stack with a layer of HfO₂, less this stack's.", "check_against_measurements": "This method missed its check: for six elements, differences between mean shifts were 0.32 V off, where 0.25 was allowed and predicting no change gives 0.44. That supports a large change's direction, and not its size. The other quantities are unchecked. No measured shift was compared for W.", "limits": "There is no silicon channel, gate metal or fixed charge, and the layer was put at the interface by hand. The potentials have no explicit long-range electrostatics. PET-MAD's energies favour large dipoles more than r²SCAN's do, so it probably exaggerates differences between layers. The slab's free faces can set its gap. The melt's height is fixed by an assumed volume for each oxide, which the added thickness mostly repeats.", "note": "This is one small glass. Its step scatters from glass to glass by 0.6 to 1.2 V, depending on the layer, so only the mean of many is a prediction. A state's shares are as the DFT code divides it among the atoms, and another division would give other shares.", "zero_of_the_shifts": "The blank only adds HfO₂ to HfO₂, which should shift nothing, yet its vacuum step lies 0.26 ± 0.05 V from that of the stack with no layer, for an unknown cause. So the zero of these shifts is unsure by about that much, and those from the blank were mostly more negative than the measured ones. This layer's mean shift is negative from the blank and positive from the stack with no layer, so the calculation doesn't show which way it moves a threshold.", "threshold_shift_of_all_cells_V": {"mean": -0.252, "standard_error": 0.067, "cells": 127, "mean_from_the_stack_with_no_layer": 0.016}, "r2SCAN": {"vacuum_step_hafnia_less_silica_eV": -1.546, "slab_gap_eV": 3.46, "highest_filled_state_shares": {"Si": 0.02, "O": 0.95, "Hf": 0.01, "W": 0.0, "Mg": 0.02}, "lowest_empty_state_shares": {"Si": 0.01, "O": 0.37, "Hf": 0.03, "W": 0.58, "Mg": 0.01}, "threshold_shift_V": 0.002, "largest_force_left_eV_per_angstrom": 0.056, "dopants": {"Mg": {"effective_coordination_number": 4.44, "oxygen_bond_angstrom": 2.023, "share_of_its_oxygens_on_Si": 0.15, "share_of_its_oxygens_on_Hf": 0.8}, "W": {"effective_coordination_number": 5.13, "oxygen_bond_angstrom": 1.869, "share_of_its_oxygens_on_Si": 0.3, "share_of_its_oxygens_on_Hf": 0.4}}, "Si_O_Si_bridges": 44, "oxygens_on_one_Si": 8, "O_O_bonds": 0}, "structure_from_the_learned_potentials": {"cell_angstrom": [10.5, 10.5, 29.0], "elements": "Si O Si Si Si O O O O Si O O Si O O O O O Si O O Si O O Si Si O Si O Si O O O O Si O O Si O Si O O O Si Si O Si Si Si O Si O O O Si O O O O O O O O Si O O O O O Si O O Hf O Hf O O O O O O Hf O O O Hf Hf O Hf O O Hf Hf Hf O O Hf O Hf O O Hf Hf Hf O Hf O O O Hf O O Hf Hf Hf O O O O O O Hf O O Hf O O O O O O O O O O Hf O O Hf Hf O O O O W O O O O O Mg Mg Mg O W Mg Mg O O O O O Mg O", "tags": "00001001110001000001110011011001110110111000011011000011100110111100100022121212221221212222211121112112212222112212212112211122222111111211111111111111111111111111", "positions_angstrom": [[8.664, 9.329, 6.381], [10.185, 8.838, 6.32], [7.684, 6.596, 6.234], [7.259, 2.282, 8.66], [7.817, 8.76, 11.73], [2.057, 10.131, 6.302], [5.978, 1.662, 7.866], [2.69, 5.518, 11.398], [4.162, 7.605, 12.095], [2.807, 2.388, 9.252], [9.453, 3.037, 5.387], [3.985, 9.291, 7.777], [4.941, 5.082, 6.407], [9.901, 10.251, 9.422], [10.035, 4.465, 7.636], [1.264, 8.725, 8.366], [8.048, 9.364, 7.901], [1.68, 3.224, 8.433], [7.469, 8.053, 8.7], [5.319, 7.216, 15.092], [3.545, 7.336, 9.61], [5.519, 6.12, 16.186], [6.226, 5.941, 5.891], [8.746, 0.332, 5.77], [5.262, 4.406, 9.353], [3.896, 6.468, 10.945], [8.416, 2.32, 7.544], [9.12, 0.664, 10.52], [4.158, 3.235, 9.477], [5.539, 1.998, 6.32], [4.389, 0.881, 6.05], [0.423, 6.276, 12.513], [0.506, 4.927, 10.105], [7.871, 1.464, 9.902], [3.386, 0.126, 7.091], [1.628, 10.154, 10.715], [2.322, 2.096, 10.774], [2.026, 5.938, 6.254], [8.498, 10.219, 11.672], [4.842, 9.094, 11.939], [6.734, 3.713, 9.258], [6.88, 1.986, 5.398], [7.811, 8.13, 5.633], [4.512, 8.522, 9.078], [0.859, 4.606, 8.55], [10.278, 1.561, 11.2], [1.313, 1.067, 11.513], [1.22, 8.806, 6.744], [1.154, 5.076, 11.586], [5.14, 5.464, 10.595], [9.922, 4.499, 6.007], [8.8, 5.603, 5.612], [1.813, 5.718, 7.855], [5.887, 7.891, 8.56], [10.368, 7.783, 12.24], [0.903, 3.928, 12.662], [2.648, 9.815, 14.896], [4.932, 5.23, 8.011], [3.539, 5.602, 5.789], [0.184, 8.018, 10.664], [0.535, 8.921, 13.153], [0.9, 5.006, 5.491], [4.791, 9.499, 10.361], [0.659, 9.275, 9.752], [7.798, 8.111, 10.251], [8.784, 7.781, 12.566], [4.967, 3.49, 6.096], [1.839, 7.519, 6.001], [2.759, 3.514, 18.073], [8.409, 1.913, 5.973], [7.998, 6.759, 7.848], [3.024, 1.074, 8.335], [6.228, 5.193, 22.087], [7.339, 3.443, 21.797], [4.909, 10.414, 19.488], [10.06, 10.441, 21.599], [9.055, 0.952, 18.218], [7.67, 1.694, 23.611], [6.78, 5.046, 16.186], [4.861, 1.691, 23.563], [10.06, 3.436, 21.595], [3.563, 10.44, 23.186], [5.303, 10.006, 15.313], [2.091, 10.44, 21.794], [7.341, 10.446, 21.797], [2.578, 5.457, 17.255], [0.976, 1.69, 22.076], [6.088, 5.284, 19.942], [0.978, 8.691, 22.078], [2.419, 8.692, 23.608], [2.418, 1.693, 23.602], [8.815, 3.441, 23.184], [0.977, 5.189, 22.077], [10.21, 3.376, 19.394], [5.75, 3.356, 17.964], [5.955, 1.715, 20.01], [6.228, 8.695, 22.085], [5.867, 6.799, 17.751], [10.08, 7.052, 19.503], [8.318, 3.516, 18.878], [4.812, 10.444, 21.603], [4.654, 7.074, 19.455], [9.553, 7.48, 16.43], [8.815, 10.443, 23.186], [7.672, 5.192, 23.613], [9.462, 1.858, 16.212], [10.113, 1.692, 23.555], [4.862, 5.192, 23.561], [2.09, 6.941, 21.795], [6.225, 1.694, 22.086], [1.462, 0.874, 13.116], [4.283, 5.04, 16.281], [3.564, 6.94, 23.187], [3.561, 3.441, 23.186], [2.048, 1.665, 17.56], [10.058, 6.94, 21.595], [4.861, 8.69, 23.558], [3.554, 5.432, 19.259], [2.418, 5.19, 23.607], [1.264, 10.363, 18.116], [0.293, 2.875, 17.538], [8.817, 6.941, 23.186], [7.671, 8.697, 23.612], [0.386, 8.87, 15.759], [4.374, 3.344, 19.383], [3.565, 1.396, 19.049], [4.81, 6.941, 21.602], [10.113, 5.189, 23.552], [4.81, 3.441, 21.603], [2.09, 3.442, 21.79], [10.113, 8.686, 23.554], [0.682, 1.711, 19.974], [3.635, 8.813, 19.322], [6.093, 8.587, 19.986], [6.232, 10.362, 18.004], [10.23, 10.365, 19.409], [0.466, 5.158, 19.882], [7.34, 6.944, 21.802], [7.132, 4.998, 18.258], [0.099, 4.786, 14.361], [8.972, 8.76, 19.241], [8.649, 6.359, 18.151], [4.215, 10.287, 12.84], [3.204, 7.386, 17.136], [4.161, 0.631, 14.59], [3.484, 1.412, 16.137], [9.498, 6.338, 14.91], [1.464, 5.03, 15.694], [9.462, 3.387, 15.036], [8.028, 8.689, 16.511], [3.841, 8.313, 15.529], [2.008, 8.548, 18.238], [7.245, 8.585, 18.339], [7.396, 1.792, 16.28], [0.688, 10.217, 14.56], [7.169, 1.738, 18.377], [7.049, 10.32, 16.157], [9.461, 0.336, 14.704], [6.379, 8.898, 12.408], [0.957, 1.15, 15.806], [0.874, 8.588, 19.992], [0.662, 7.045, 17.8], [5.896, 3.178, 15.921], [5.087, 2.126, 14.303]]}, "structure_after_r2SCAN": {"cell_angstrom": [10.5, 10.5, 29.0], "elements": "Si O Si Si Si O O O O Si O O Si O O O O O Si O O Si O O Si Si O Si O Si O O O O Si O O Si O Si O O O Si Si O Si Si Si O Si O O O Si O O O O O O O O Si O O O O O Si O O Hf O Hf O O O O O O Hf O O O Hf Hf O Hf O O Hf Hf Hf O O Hf O Hf O O Hf Hf Hf O Hf O O O Hf O O Hf Hf Hf O O O O O O Hf O O Hf O O O O O O O O O O Hf O O Hf Hf O O O O W O O O O O Mg Mg Mg O W Mg Mg O O O O O Mg O", "tags": "00001001110001000001110011011001110110111000011011000011100110111100100022121212221221212222211121112112212222112212212112211122222111111211111111111111111111111111", "positions_angstrom": [[8.664, 9.329, 6.381], [10.185, 8.838, 6.32], [7.684, 6.596, 6.234], [7.259, 2.282, 8.66], [7.874, 8.698, 11.726], [2.057, 10.131, 6.302], [5.978, 1.662, 7.866], [2.7, 5.5, 11.348], [4.175, 7.575, 12.088], [2.802, 2.378, 9.257], [9.453, 3.037, 5.387], [3.985, 9.291, 7.777], [4.941, 5.082, 6.407], [9.884, 10.182, 9.462], [10.035, 4.465, 7.636], [1.264, 8.725, 8.366], [8.048, 9.364, 7.901], [1.68, 3.224, 8.433], [7.469, 8.053, 8.7], [5.646, 6.862, 15.026], [3.546, 7.336, 9.605], [5.836, 5.758, 16.115], [6.226, 5.941, 5.891], [8.746, 0.332, 5.77], [5.259, 4.397, 9.348], [3.907, 6.452, 10.925], [8.416, 2.32, 7.544], [9.12, 0.631, 10.54], [4.147, 3.236, 9.485], [5.539, 1.998, 6.32], [4.389, 0.881, 6.05], [0.409, 6.099, 12.479], [0.491, 4.881, 10.097], [7.897, 1.462, 9.897], [3.386, 0.126, 7.091], [1.64, 10.077, 10.705], [2.334, 2.018, 10.767], [2.026, 5.938, 6.254], [8.471, 10.192, 11.685], [4.902, 9.037, 11.908], [6.733, 3.708, 9.255], [6.88, 1.986, 5.398], [7.811, 8.13, 5.633], [4.512, 8.522, 9.078], [0.859, 4.606, 8.55], [10.304, 1.488, 11.232], [1.342, 0.978, 11.522], [1.22, 8.806, 6.744], [1.195, 4.976, 11.548], [5.159, 5.462, 10.584], [9.922, 4.499, 6.007], [8.8, 5.603, 5.612], [1.813, 5.718, 7.855], [5.887, 7.891, 8.56], [10.431, 7.63, 12.212], [1.068, 3.764, 12.571], [2.931, 9.499, 14.814], [4.932, 5.23, 8.011], [3.539, 5.602, 5.789], [0.212, 7.913, 10.638], [0.748, 8.666, 13.117], [0.9, 5.006, 5.491], [4.825, 9.487, 10.351], [0.652, 9.212, 9.764], [7.848, 8.068, 10.241], [8.861, 7.75, 12.575], [4.967, 3.49, 6.096], [1.839, 7.519, 6.001], [3.1, 3.153, 18.011], [8.409, 1.913, 5.973], [7.998, 6.759, 7.848], [3.024, 1.074, 8.335], [6.572, 4.754, 22.013], [7.684, 3.004, 21.723], [5.24, 10.032, 19.411], [10.405, 10.002, 21.525], [9.4, 0.581, 18.202], [8.015, 1.255, 23.537], [7.098, 4.677, 16.109], [5.206, 1.252, 23.489], [10.404, 2.997, 21.521], [3.908, 10.001, 23.112], [5.613, 9.666, 15.2], [2.436, 10.001, 21.72], [7.686, 10.006, 21.723], [2.874, 5.098, 17.175], [1.32, 1.251, 22.002], [6.407, 4.842, 19.863], [1.322, 8.251, 22.004], [2.764, 8.252, 23.534], [2.763, 1.254, 23.528], [9.16, 3.001, 23.11], [1.322, 4.75, 22.003], [10.5, 2.955, 19.348], [6.068, 2.964, 17.883], [6.33, 1.281, 19.943], [6.573, 8.256, 22.011], [6.195, 6.409, 17.685], [10.444, 6.609, 19.43], [8.63, 3.12, 18.782], [5.156, 10.004, 21.529], [5.001, 6.685, 19.39], [9.868, 7.132, 16.416], [9.159, 10.004, 23.112], [8.017, 4.752, 23.539], [9.775, 1.514, 16.188], [10.458, 1.252, 23.481], [5.206, 4.753, 23.487], [2.434, 6.501, 21.721], [6.57, 1.255, 22.012], [1.525, 0.684, 13.108], [4.593, 4.693, 16.226], [3.909, 6.5, 23.113], [3.906, 3.001, 23.112], [2.346, 1.301, 17.591], [10.403, 6.5, 21.521], [5.206, 8.251, 23.484], [3.874, 5.073, 19.193], [2.763, 4.751, 23.533], [1.61, 9.946, 18.067], [0.624, 2.535, 17.506], [9.162, 6.502, 23.112], [8.016, 8.258, 23.538], [0.703, 8.512, 15.726], [4.712, 2.993, 19.307], [3.904, 1.033, 19.03], [5.155, 6.502, 21.528], [10.458, 4.75, 23.478], [5.155, 3.002, 21.529], [2.435, 3.003, 21.716], [10.458, 8.247, 23.48], [1.05, 1.301, 19.885], [3.986, 8.415, 19.25], [6.452, 8.18, 19.915], [6.542, 9.969, 17.909], [10.58, 9.942, 19.341], [0.802, 4.719, 19.819], [7.684, 6.505, 21.728], [7.453, 4.606, 18.169], [0.33, 4.487, 14.332], [9.35, 8.331, 19.096], [8.993, 5.935, 18.106], [4.324, 10.254, 12.794], [3.531, 7.026, 17.028], [4.46, 0.361, 14.609], [3.807, 1.027, 16.189], [9.72, 6.004, 14.913], [1.766, 4.689, 15.596], [9.762, 3.05, 15.028], [8.338, 8.311, 16.451], [4.15, 7.958, 15.414], [2.355, 8.142, 18.169], [7.573, 8.23, 18.269], [7.723, 1.419, 16.244], [0.99, 9.899, 14.556], [7.488, 1.345, 18.305], [7.387, 9.942, 16.045], [9.732, -0.028, 14.758], [6.422, 8.771, 12.384], [1.277, 0.799, 15.819], [1.221, 8.152, 19.924], [1.038, 6.596, 17.74], [6.269, 2.829, 15.85], [5.405, 1.833, 14.318]]}, "run_times": ["melt and quench of 2 cells with the learned potential PET-MAD, 64 runs (164 atoms): 1,999 to 5,488 s each on 4 vCPUs (AMD EPYC, Intel Xeon).", "r²SCAN relaxation, 128 runs (164 atoms): 104 to 896 s each on 16 vCPUs (AMD EPYC, Intel Xeon).", "HSE06 single point, 4 runs (164 atoms): 408 to 715 s each on 16 vCPUs (AMD EPYC, Intel Xeon)."]}